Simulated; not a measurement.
{"formula": "Fe3Pt", "space_group": "Pm-3m", "property": "Bader charges", "method": {"name": "r²SCAN, with Bader's analysis of the density", "program": "our DFT code", "known_error": "In our tests on over 100 crystals, our DFT code's and VASP's mean charges of an element differed by 0.01 e in the median, and by about 0.3 e at most, in perchlorates, where our DFT code's match a calculation with all the electrons."}, "notes": ["A Bader charge is not an oxidation state: in a salt it's usually smaller, and in an alloy it also counts how the atoms share the space.", "Our own script averages the atoms' charges, and gives any maximum of the density on a bond between two like atoms of a non-metal or metalloid to those atoms.", "Electrons between the atoms, as in an electride, count as an atom's unless the density has a maximum there.", "The values leave out spin–orbit coupling.", "The remaining notes are on the crystal's structure and ground state.", "A real form can lie above another if it is made at high pressure or temperature. DFT can also misrank two forms, as r²SCAN puts rutile above anatase, and hcp Co above bcc.", "r²SCAN puts the magnetic metals Cr, Fe and Co too low in energy beside many of their compounds, so one that has been made can seem unstable, most of all where that element is among its competing phases.", "r²SCAN can give a metal moments that are too large, or that the real one lacks, and can choose the wrong order."], "caution": "The crystal's structure or ground state is in some doubt; see the notes after the results.", "values": {"mean_charges_e": {"Fe": 0.44, "Pt": -1.32}, "mean_basin_volumes_Å3": {"Fe": 11.1, "Pt": 19.4}}, "structure": {"cell": {"a": 3.746}, "sites": [["Fe", "3c", 0, 0.5, 0.5], ["Pt", "1a", 0, 0, 0]], "relaxed_in": "r²SCAN", "starting_structure": "a measured one from the Crystallography Open Database"}, "ground_state": {"method": "r²SCAN", "program": "our DFT code", "energy_above_hull_meV_per_atom": 52, "magnetic_order": "ferromagnetic"}, "notes_on_the_results": {"notes": ["The remaining notes are on the crystal's structure and ground state.", "The crystal lies 52 meV per atom above another structure of this formula, one from Alexandria in space group Pm-3n."]}, "run_times": {"this_property": ["Our DFT code, r²SCAN single point with Bader charges (4 atoms, 4,000 k-points, spin-polarised): 57 s on 4 vCPUs (Intel Xeon)."]}}